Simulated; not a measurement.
{"formula": "IrF3", "space_group": "R-3c", "property": "point defect", "of": {"defect": "Tm on Ir's site"}, "method": {"name": "r²SCAN supercell at one k-point, searched from several starting structures in PBEsol, relaxed in VASP, given its energies by single points in our DFT code, corrected for its size, and set against HSE06's band edges, with the 4f electrons of Tm held in the core, as many as Tm³⁺ has", "program": "VASP 6.6.1 for the supercells' structures, with our DFT code for their energies, our DFT code for the band edges and the permittivity, and pydefect 0.10.1 for the correction", "known_error": "This sort of defect wasn't checked systematically, but donors' levels deeper than 0.1 eV were 0.4 eV from measured ones on average, and anion vacancies' 0.6 eV; any level at which the 4f shell of Tm gains or loses an electron is missing, and so is any charge that needs one; formation energies were 0.5 eV off for Schottky and Frenkel pairs, nearly all in halides, and a like calculation of neutral oxygen vacancies was 0.8 eV off. All those tests but the oxygen vacancies' had VASP's energies for the supercells, and not our DFT code's. The cells weren't relaxed again in our DFT code, which would usually change the energies only slightly."}, "notes": ["Charges from +2 to −2 were calculated, in a supercell of 64 atoms whose images lie 9.9 Å apart. There, at one mean-value k-point, away from Γ, VASP relaxed 14 defect structures with PBEsol, and then, with r²SCAN, the best at each charge that the defect held. A relaxation stops, often at its first step in the second functional, once it is predicted to gain under 4 meV more in the first or 8 meV in the second, and that gain is counted. One that runs out of steps may have up to 50 meV left. The size correction (after Kumagai and Oba) uses a static permittivity of 5.6 to 6.2 by axis.", "The 4f electrons of Tm are held in the core, so any band edge, level or trapping that they would bring is left out.", "F₂ is taken as no richer than at 1000 K and 1 bar, and all else is at 0 K.", "An electron that might trap itself beside it wasn't sought. Only the nearest neighbours are listed, so longer bonds may be left out. In such a compound of Ir, HSE06's gap may be too wide as well as too narrow, and the levels' depths err with it. The edges' error also passes into the formation energies of charged states, and of those with a shallow or localised carrier.", "The remaining notes are on the crystal's structure and ground state.", "In our tests on compounds of Rh, Ir, Pd, Pt or Au with oxygen or a halogen, the gap in r²SCAN was typically 30 to 50% narrower than HSE06's, which may itself be too wide."], "values": {"host_band_gap_eV": 3.23, "stable_charges": [0], "transition_levels": [], "formation_energy_with_fermi_level_at_valence_band_top_eV": {"0": 0.84}, "formation_energy_with_fermi_level_in_mid_gap_eV": 0.84, "growth_for_these_energies": {"favours_the_defect": "most", "chemical_potentials_from_elements_at_0_K_eV": {"Tm": -12.13, "Ir": 0.0}, "in_equilibrium_with": ["elemental Ir", "solid TmIrF₇ (structure by analogy)"]}}, "structure": {"cell": {"a": 4.94, "c": 13.723}, "sites": [["Ir", "6b", 0, 0, 0], ["F", "18e", 0.3301, 0, 0.25]], "relaxed_in": "r²SCAN", "starting_structure": "a measured one from the Crystallography Open Database"}, "ground_state": {"method": "r²SCAN", "program": "our DFT code", "energy_above_hull_meV_per_atom": 0, "magnetic_order": "none"}, "notes_on_the_results": {"notes": ["Aligned by the mean electrostatic potential, HSE06's valence-band top lies 1.04 eV below r²SCAN's, and its conduction-band bottom 0.59 eV above r²SCAN's, whose gap is 1.59 eV with the supercell's settings. These values leave out spin–orbit coupling, which narrows the ground state's gap by 0.08 eV. Unless it is said below, a deep level stays put while those edges move, so its depth changes by that edge's shift.", "The formation energies and levels are from single points in our DFT code with r²SCAN, at the same k-point, on the structures that VASP relaxed: the perfect cell's and the defect's at a charge of 0. The elements' energies are our DFT code's too, as the chemical potentials are. The structures, the spins and the orbitals that decide which states count are VASP's. So are r²SCAN's own gap and band edges above. Our DFT code holds the 4f electrons of Tm in the core too, with an f projector that was set by agreement with VASP.", "The defect is neutral at every Fermi level, with no level in the gap.", "At a charge of 0, it has 6 F at 2.11 Å, where Ir had 6 F at 2.01 Å."]}, "run_times": {"this_property": ["Our DFT code, r²SCAN single point, 2 runs: 5 s (8 atoms, 100 k-points) and 34 s (64 atoms, 1 k-point) on 4 vCPUs.", "Our DFT code, r²SCAN single point (64 atoms, 1 k-point): 42 s on 16 vCPUs (Intel Xeon).", "Our DFT code, HSE06 single point with band energies (8 atoms, 100 k-points, bands at 1 k-point): 19 s on 16 vCPUs (AMD EPYC).", "Our DFT code, r²SCAN single point with band energies (8 atoms, 6×6×6 k-mesh, bands at 4 k-points): 7 s on 4 vCPUs (AMD EPYC).", "Our DFT code, r²SCAN DFPT Γ-point phonons, permittivity and Born charges with their ground state (8 atoms, 196 k-points, further k-points of its own for the field's response): 24 s on 16 vCPUs (Intel Xeon).", "pydefect, finite-size charge corrections, 11 runs: 2 to 3 s each on 4 vCPUs (AMD EPYC), summing to 31 s.", "Its runs, timed or not, include those on the perfect crystal, and any on an element, but not those behind its hull of competing phases."]}}